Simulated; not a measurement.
{"formula": "MnTaO3F", "space_group": "P-1", "property": "relaxed structure and formation energy", "method": {"name": "r²SCAN+U (U = 1.7 eV on Mn)", "program": "dft", "known_error": "On oxides and halides with a U in our tests, it missed measured formation enthalpies by 0.03 eV per atom and volumes by 1% on average. Its competing phases and elements may have used one too. Put on one zero, their energies agreed within 0.13 meV per atom in nine of ten, but about one magnetic run in fifty ended in another state."}, "notes": ["The values with spin–orbit coupling rest on a further run, with no atom moved and the spins started along c. All the others leave it out.", "The hull is built from a list of measured and predicted phases of these elements, in the same method. Most of those were relaxed by a learned potential and then loosely by DFT, which in a few left the potential's cell as it was.", "The energies of the metals with a U, and of O₂, F₂ and Cl₂, each have a shift that is fitted to measured formation enthalpies.", "In our tests on fluorides of Cr and Co, the method favoured the metal's higher valence by about 0.2 eV per metal atom, which bears on the energy above the hull.", "A label such as O1 counts that element's sites, in the structure's order.", "The formation energy is relative to Mn's fitted energy, bcc Ta, O₂'s fitted energy and F₂'s fitted energy.", "Our list of phases has no other structure of this formula, so none was compared.", "Its gap is called direct or indirect in the zone of the magnetic cell, which is twice as large as the crystal's primitive cell and folds its bands.", "In our tests on oxides of divalent Mn or Ni, the gap in r²SCAN with a U was mostly too narrow, by up to 1.8 eV.", "r²SCAN+U can choose the wrong magnetic order, or give one to a crystal that really has none."], "structure": {"cell": {"a": 3.722, "b": 6.509, "c": 6.86, "alpha": 68.96, "beta": 89.99, "gamma": 90.02}, "sites": [["Mn", "2i", 0.2467, 0.3648, 0.2012], ["Ta", "2i", 0.2505, 0.1624, 0.7851], ["O", "2i", 0.2508, 0.4021, 0.8818], ["O", "2i", 0.2496, 0.9231, 0.1381], ["O", "2i", 0.2504, 0.2995, 0.509], ["F", "2i", 0.2506, 0.849, 0.7606]], "relaxed_in": "r²SCAN+U (U = 1.7 eV on Mn)", "before_relaxation": {"source": "a calculated one from the Open Quantum Materials Database", "space_group": "P-1", "cell": {"a": 3.717, "b": 6.468, "c": 6.81, "alpha": 67.16, "beta": 88.74, "gamma": 87.27}, "sites": [["Mn", "2i", 0.2348, 0.3483, 0.2024], ["Ta", "2i", 0.2479, 0.1728, 0.7821], ["O", "2i", 0.2403, 0.4098, 0.8804], ["O", "2i", 0.249, 0.9226, 0.1405], ["O", "2i", 0.2523, 0.3229, 0.4998], ["F", "2i", 0.265, 0.8602, 0.7444]]}}, "values": {"formation_energy_eV_per_atom": -2.946, "energy_above_hull_meV_per_atom": 44, "band_gap_eV": 3.33, "gap_is_direct": false, "least_direct_gap_eV": 3.39, "density_g_per_cm3": 6.48, "volume_Å3_per_atom": 12.93, "magnetic_order": "antiferromagnetic", "kind_of_order_is_decided_in_this_method": true, "net_moment_μB_per_formula_unit": 0.0, "formation_energy_with_spin_orbit_eV_per_atom": -2.943, "band_gap_with_spin_orbit_eV": 3.32, "dimensions_of_bonding": 3, "is_polar": false, "nearest_neighbours_Å": {"Ta–O": 1.78, "Mn–O": 2.0, "Ta–F": 2.11}, "neighbours": {"Mn": "4 O at 2.00 to 2.35 Å and 2 F at 2.27 and 2.29 Å [MnO₄F₂ octahedron, uneven bonds, angles 72 to 109°]", "Ta": "5 O (4 at 1.78 to 1.96 and 1 at 2.36 Å) and 1 F at 2.11 Å [TaO₅F octahedron, uneven bonds, angles 73 to 106°]", "O1": "1 Ta at 1.90 Å and 3 Mn (1 at 2.12, 1 at 2.33 and 1 at 2.35 Å)", "O2": "3 Ta (2 at 1.96 and 1 at 2.36 Å, the nearest two 143° apart)", "O3": "1 Ta at 1.78 Å and 1 Mn at 2.00 Å (Ta–O–Mn 164°)", "F": "1 Ta at 2.11 Å and 2 Mn at 2.27 and 2.29 Å"}, "shortest_distances_of_other_pairs_Å": {"Mn–Mn": 3.26, "Ta–Ta": 3.48, "Mn–Ta": 3.55}, "lowest_mixture_of_other_formulas": [{"formula": "MnTa2O6", "space_group": "Pbcn", "share_of_atoms": 0.75, "formation_energy_eV_per_atom": -3.002, "structure_is_from": "the Materials Project"}, {"formula": "MnF2", "space_group": "P4_2/mnm", "share_of_atoms": 0.25, "formation_energy_eV_per_atom": -2.953, "structure_is_from": "the Materials Project"}], "energy_above_that_mixture_meV_per_atom": 44}, "notes_on_the_results": {"notes": ["DFT reaches this structure both by itself and after a learned potential has taken the relaxation's first steps. No distortion of lower symmetry was looked for, except any that an order of spins or orbitals brings, so the crystal may be unstable against one.", "The crystal's structure is within 0.1 Å of space group P2_1/m.", "Through its 4 O and 2 F, Mn shares edges with 4 Mn, and corners with 6 Ta. Through its 5 O and 1 F, Ta shares edges with 2 Ta, and corners with 6 Mn and 2 Ta (Ta–O–Ta 143°).", "Occupations of the d shells' natural orbitals, out of 1 for each spin, with U = 1.7 eV on Mn: Mn, majority 1.00 × 2, 0.99 × 2, 0.98 and minority 0.10, 0.05, 0.03 × 2, 0.01."]}, "run_times": {"relaxation_and_ground_state": ["The learned potential PET-OMat, first guess at the structure, which DFT may not use (12 atoms): 9 s on 4 vCPUs (Intel Xeon).", "r²SCAN+U single point, 7 runs (12 atoms, spin-polarised): from 10 s (48 k-points, light settings) to 17 s (54 k-points) on 4 vCPUs (AMD EPYC), summing to 85 s.", "r²SCAN+U single point, 11 runs (24 atoms, spin-polarised): from 5 s (24 k-points, light settings) to 23 s (150 k-points) on 16 vCPUs (AMD EPYC), summing to 1.7 min.", "r²SCAN+U relaxation, 6 runs (spin-polarised): from 12 s (12 atoms, 48 k-points, 6 steps) to 21 s (12 atoms, 250 k-points, 2 steps) on 16 vCPUs (AMD EPYC), summing to 95 s.", "r²SCAN+U single point with band energies, 4 runs (24 atoms, spin-polarised): from 12 s (3×3×3 k-mesh, bands at 16 k-points) to 38 s (150 k-points, bands at 155 k-points) on 16 vCPUs (AMD EPYC), summing to 98 s.", "r²SCAN+U+SOC single point with band energies (24 atoms, 3×3×3 k-mesh, bands at 16 k-points): 2.3 min on 16 vCPUs (AMD EPYC).", "Together these used 2.0 vCPU-hours."]}}